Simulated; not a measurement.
{"material": "amorphous SiO₂/largely crystalline HfO₂ with an oxide layer of 75% La and 25% Li", "family": "dipole layers between amorphous silica and largely crystalline hafnia", "design": {"dopant": "La", "codopant": "Li", "share": 25}, "added_cations_1e14_per_cm2": {"La": 5.44, "Li": 1.81}, "method": "Learned potentials made this structure. NEP89 quenched the two films, and PET-MAD relaxed them, and then, with every mass set to 25 u, melted the middle of the stack at 5000 K, held it at 3200 K for 4.5 ps, cooled it to 1400 K in 9 ps and then to 100 K, and relaxed it. r²SCAN at 500 eV (PAW, Γ point, dipole correction) then relaxed it for up to 12 steps, towards 0.12 eV/Å. Atoms tagged 0 stayed where the potentials put them, and those tagged 2 moved as one body. The undoped stacks' and crystalline oxides' values were calculated beforehand in the DFT code, with the same PAW files. A threshold shift is the vacuum step of a blank, which is the same stack with a layer of HfO₂, less this stack's.", "check_against_measurements": "This method missed its check: for six elements, differences between mean shifts were 0.32 V off, where 0.25 was allowed and predicting no change gives 0.44. That supports a large change's direction, and not its size. The other quantities are unchecked. No measured shift was compared for Li.", "limits": "There is no silicon channel, gate metal or fixed charge, and the layer was put at the interface by hand. The potentials have no explicit long-range electrostatics. PET-MAD's energies favour large dipoles more than r²SCAN's do, so it probably exaggerates differences between layers. The slab's free faces can set its gap. The melt's height is fixed by an assumed volume for each oxide, which the added thickness mostly repeats.", "note": "This is one small glass. Its step scatters from glass to glass by 0.6 to 1.2 V, depending on the layer, so only the mean of many is a prediction. A state's shares are as the DFT code divides it among the atoms, and another division would give other shares.", "zero_of_the_shifts": "The blank only adds HfO₂ to HfO₂, which should shift nothing, yet its vacuum step lies 0.26 ± 0.05 V from that of the stack with no layer, for an unknown cause. So the zero of these shifts is unsure by about that much, and those from the blank were mostly more negative than the measured ones.", "threshold_shift_of_all_cells_V": {"mean": -0.738, "standard_error": 0.068, "cells": 127, "mean_from_the_stack_with_no_layer": -0.471}, "r2SCAN": {"vacuum_step_hafnia_less_silica_eV": -1.61, "slab_gap_eV": 3.763, "highest_filled_state_shares": {"O": 0.94, "Si": 0.0, "Hf": 0.05, "La": 0.01, "Li": 0.0}, "lowest_empty_state_shares": {"O": 0.39, "Si": 0.0, "Hf": 0.61, "La": 0.0, "Li": 0.0}, "threshold_shift_V": 0.836, "largest_force_left_eV_per_angstrom": 0.051, "dopants": {"La": {"effective_coordination_number": 5.77, "oxygen_bond_angstrom": 2.442, "share_of_its_oxygens_on_Si": 0.48, "share_of_its_oxygens_on_Hf": 0.68}, "Li": {"effective_coordination_number": 3.27, "oxygen_bond_angstrom": 1.939, "share_of_its_oxygens_on_Si": 0.43, "share_of_its_oxygens_on_Hf": 0.71}}, "Si_O_Si_bridges": 42, "oxygens_on_one_Si": 12, "O_O_bonds": 0}, "structure_from_the_learned_potentials": {"cell_angstrom": [10.5, 10.5, 29.0], "elements": "O O O O O O Si O O O O Si O Si O O O O O O Si Si O O O Si O O Si Si O O Si O O O Si Si O O O Si O Si O Si O O O O O Si Si Si O O Si Si O Si O Si O Si O O O Si O O O Si O O O Hf O O O Hf Hf Hf O O O Hf Hf O O O O O O O O O O O Hf O O Hf O Hf O Hf O O Hf Hf O O Hf O O Hf Hf Hf O O O O O Hf Hf Hf O O O O O O Hf O O O Hf Hf O O Hf Hf O O O O La O O Li O O O La La La O Li O O La La", "tags": "100011010110110101000100011010111101001101001011100110001101101100100010121122221211212212122221111112212112212121122112222121111212211211122212111111111111111111", "positions_angstrom": [[6.73, 5.079, 12.439], [0.661, 9.747, 8.274], [6.392, 0.08, 6.01], [7.056, 6.276, 7.899], [9.351, 1.426, 11.939], [6.556, 4.439, 9.789], [3.548, 4.322, 8.521], [9.461, 9.413, 12.24], [1.014, 5.761, 5.652], [2.33, 8.675, 10.257], [3.401, 9.576, 12.643], [2.032, 4.522, 5.95], [3.472, 7.047, 11.688], [6.505, 9.362, 10.071], [0.21, 8.219, 6.156], [8.666, 2.055, 9.537], [8.786, 9.761, 6.999], [3.563, 5.391, 9.713], [6.623, 9.384, 8.424], [3.448, 2.837, 9.169], [7.683, 5.137, 8.83], [3.591, 8.668, 11.348], [4.848, 4.446, 7.552], [6.923, 8.059, 6.074], [3.56, 4.6, 5.299], [10.301, 6.41, 9.648], [4.386, 4.626, 14.174], [0.083, 6.417, 8.063], [1.668, 9.961, 9.549], [8.781, 2.547, 8.024], [7.47, 8.249, 10.764], [2.571, 4.684, 12.139], [6.667, 9.299, 15.106], [4.804, 3.488, 11.719], [0.452, 0.403, 5.896], [0.683, 0.455, 13.48], [10.4, 6.648, 6.453], [6.131, 1.59, 6.577], [1.103, 5.882, 10.449], [0.23, 5.294, 13.677], [1.228, 3.154, 5.502], [3.74, 3.835, 12.92], [7.602, 1.926, 7.136], [0.953, 1.858, 6.463], [9.992, 7.859, 10.304], [5.069, 4.354, 5.945], [8.877, 5.631, 9.86], [4.998, 9.02, 10.546], [7.25, 2.728, 11.688], [2.431, 1.623, 7.072], [10.278, 2.245, 7.517], [10.445, 0.188, 12.085], [8.06, 1.554, 10.936], [3.51, 1.493, 8.264], [5.62, 2.829, 5.625], [5.017, 1.381, 7.73], [8.904, 8.095, 11.491], [6.287, 4.024, 11.347], [8.871, 6.285, 5.966], [2.643, 5.82, 10.99], [0.829, 0.239, 10.717], [7.275, 6.494, 6.308], [10.188, 7.503, 14.963], [9.558, 6.334, 13.986], [2.263, 4.556, 7.562], [8.531, 4.134, 7.892], [7.096, 0.29, 10.656], [10.399, 9.663, 6.829], [6.222, 5.468, 5.553], [3.064, 0.186, 9.074], [8.352, 5.53, 14.789], [7.186, 9.444, 6.889], [10.218, 3.884, 16.0], [4.062, 10.226, 23.689], [1.07, 9.573, 19.606], [9.78, 8.558, 19.711], [9.298, 2.579, 21.688], [7.558, 7.785, 23.644], [7.564, 10.228, 23.692], [5.81, 3.826, 23.272], [5.964, 2.566, 19.464], [7.561, 1.168, 22.166], [4.287, 3.57, 19.003], [9.655, 8.104, 17.772], [4.06, 2.533, 23.639], [4.185, 8.48, 17.074], [4.064, 6.413, 22.166], [9.311, 0.049, 21.878], [3.855, 9.074, 19.394], [4.059, 4.976, 23.697], [9.107, 5.626, 17.796], [2.304, 2.572, 21.686], [0.565, 4.972, 23.701], [9.306, 7.826, 21.686], [5.813, 0.05, 21.874], [7.307, 3.878, 20.011], [2.358, 7.553, 17.602], [5.81, 8.184, 18.23], [2.399, 4.06, 19.655], [8.019, 6.522, 19.896], [2.929, 10.217, 17.1], [5.814, 9.078, 23.264], [5.807, 2.576, 21.683], [0.461, 2.465, 17.34], [7.56, 4.977, 23.701], [9.049, 4.665, 19.654], [1.769, 2.069, 18.928], [0.555, 2.53, 23.642], [9.308, 3.827, 23.276], [6.0, 9.857, 19.587], [5.813, 5.297, 21.882], [7.493, 2.847, 15.181], [7.561, 6.416, 22.171], [5.223, 9.808, 15.734], [6.493, 3.091, 17.493], [2.315, 9.075, 23.264], [0.565, 6.41, 22.169], [6.27, 1.506, 16.203], [3.463, 6.025, 19.926], [2.32, 7.822, 21.679], [7.554, 2.534, 23.644], [4.068, 7.783, 23.637], [9.313, 5.3, 21.889], [2.656, 0.267, 18.964], [4.061, 1.164, 22.164], [2.398, 7.635, 19.583], [0.48, 4.26, 20.035], [7.286, 1.04, 20.114], [9.124, 3.118, 18.188], [0.57, 7.781, 23.636], [6.453, 8.612, 13.702], [2.313, 5.294, 21.879], [9.312, 9.079, 23.269], [2.039, 4.422, 17.681], [1.318, 1.792, 15.686], [0.563, 10.222, 23.695], [7.619, 7.219, 17.921], [8.146, 4.177, 16.543], [4.55, 2.14, 15.666], [2.309, 0.046, 21.875], [0.56, 1.162, 22.169], [2.311, 3.826, 23.272], [4.289, 1.02, 20.049], [5.814, 7.825, 21.679], [7.527, 8.307, 16.098], [2.87, 2.554, 13.399], [0.624, 6.164, 16.727], [7.869, 9.108, 19.403], [5.947, 0.621, 18.054], [7.533, 3.641, 13.518], [7.575, 0.162, 15.194], [4.386, 6.936, 15.913], [0.505, 6.913, 19.994], [6.082, 6.424, 14.184], [3.097, 0.519, 14.518], [9.73, 9.723, 15.843], [8.863, 6.967, 12.646], [8.681, 1.322, 18.8], [6.675, 5.657, 16.896], [9.962, 0.71, 17.504], [4.418, 4.445, 16.705], [0.574, 3.055, 13.855]]}, "structure_after_r2SCAN": {"cell_angstrom": [10.5, 10.5, 29.0], "elements": "O O O O O O Si O O O O Si O Si O O O O O O Si Si O O O Si O O Si Si O O Si O O O Si Si O O O Si O Si O Si O O O O O Si Si Si O O Si Si O Si O Si O Si O O O Si O O O Si O O O Hf O O O Hf Hf Hf O O O Hf Hf O O O O O O O O O O O Hf O O Hf O Hf O Hf O O Hf Hf O O Hf O O Hf Hf Hf O O O O O Hf Hf Hf O O O O O O Hf O O O Hf Hf O O Hf Hf O O O O La O O Li O O O La La La O Li O O La La", "tags": "100011010110110101000100011010111101001101001011100110001101101100100010121122221211212212122221111112212112212121122112222121111212211211122212111111111111111111", "positions_angstrom": [[6.715, 5.039, 12.275], [0.661, 9.747, 8.274], [6.392, 0.08, 6.01], [7.056, 6.276, 7.899], [9.374, 1.357, 11.894], [6.553, 4.36, 9.695], [3.548, 4.322, 8.521], [9.378, 9.344, 12.201], [1.014, 5.761, 5.652], [2.359, 8.583, 10.131], [3.34, 9.548, 12.508], [2.032, 4.522, 5.95], [3.45, 7.01, 11.679], [6.491, 9.323, 10.049], [0.21, 8.219, 6.156], [8.683, 1.995, 9.516], [8.786, 9.761, 6.999], [3.562, 5.43, 9.67], [6.623, 9.384, 8.424], [3.448, 2.837, 9.169], [7.683, 5.137, 8.83], [3.583, 8.606, 11.26], [4.848, 4.446, 7.552], [6.923, 8.059, 6.074], [3.56, 4.6, 5.299], [10.291, 6.41, 9.632], [4.378, 4.51, 13.98], [0.083, 6.417, 8.063], [1.689, 9.912, 9.523], [8.781, 2.547, 8.024], [7.452, 8.169, 10.646], [2.565, 4.601, 12.011], [6.673, 9.216, 14.728], [4.807, 3.382, 11.545], [0.452, 0.403, 5.896], [0.613, 0.286, 13.476], [10.4, 6.648, 6.453], [6.131, 1.59, 6.577], [1.084, 5.887, 10.438], [0.335, 5.249, 13.51], [1.228, 3.154, 5.502], [3.738, 3.716, 12.732], [7.602, 1.926, 7.136], [0.953, 1.858, 6.463], [9.988, 7.888, 10.212], [5.069, 4.354, 5.945], [8.872, 5.625, 9.861], [4.987, 8.964, 10.483], [7.276, 2.683, 11.633], [2.431, 1.623, 7.072], [10.278, 2.245, 7.517], [10.412, 0.077, 12.051], [8.067, 1.491, 10.906], [3.51, 1.493, 8.264], [5.62, 2.829, 5.625], [5.017, 1.381, 7.73], [8.872, 8.046, 11.381], [6.285, 3.936, 11.238], [8.871, 6.285, 5.966], [2.626, 5.807, 10.947], [0.848, 0.127, 10.731], [7.275, 6.494, 6.308], [10.199, 7.436, 14.696], [9.603, 6.234, 13.756], [2.263, 4.556, 7.562], [8.531, 4.134, 7.892], [7.096, 0.228, 10.666], [10.399, 9.663, 6.829], [6.222, 5.468, 5.553], [3.064, 0.186, 9.074], [8.412, 5.383, 14.513], [7.186, 9.444, 6.889], [10.245, 3.78, 15.74], [4.117, 10.156, 23.328], [1.099, 9.482, 19.27], [9.805, 8.462, 19.344], [9.353, 2.509, 21.326], [7.613, 7.716, 23.282], [7.619, 10.158, 23.33], [5.864, 3.757, 22.91], [6.027, 2.498, 19.128], [7.616, 1.098, 21.805], [4.33, 3.486, 18.741], [9.657, 8.008, 17.417], [4.114, 2.463, 23.277], [4.238, 8.409, 16.773], [4.119, 6.343, 21.804], [9.366, -0.021, 21.516], [3.895, 8.984, 19.03], [4.114, 4.906, 23.336], [9.134, 5.524, 17.476], [2.359, 2.503, 21.325], [0.619, 4.903, 23.34], [9.361, 7.757, 21.325], [5.868, -0.02, 21.513], [7.325, 3.853, 19.678], [2.375, 7.482, 17.256], [5.868, 8.091, 17.917], [2.453, 3.98, 19.368], [8.077, 6.472, 19.551], [2.96, 10.141, 16.795], [5.869, 9.008, 22.902], [5.862, 2.506, 21.322], [0.506, 2.399, 17.089], [7.614, 4.908, 23.34], [9.092, 4.58, 19.334], [1.826, 1.983, 18.65], [0.609, 2.461, 23.281], [9.363, 3.758, 22.915], [6.05, 9.777, 19.243], [5.868, 5.227, 21.52], [7.58, 2.737, 14.878], [7.616, 6.346, 21.81], [5.246, 9.716, 15.399], [6.524, 2.985, 17.169], [2.37, 9.005, 22.903], [0.62, 6.34, 21.808], [6.323, 1.409, 15.862], [3.533, 5.978, 19.594], [2.375, 7.752, 21.318], [7.609, 2.464, 23.283], [4.123, 7.714, 23.276], [9.367, 5.231, 21.528], [2.686, 0.178, 18.655], [4.116, 1.094, 21.803], [2.43, 7.553, 19.226], [0.524, 4.162, 19.697], [7.335, 0.984, 19.764], [9.144, 3.007, 17.915], [0.624, 7.711, 23.274], [6.422, 8.524, 13.333], [2.368, 5.225, 21.518], [9.367, 9.009, 22.908], [2.106, 4.359, 17.395], [1.462, 1.85, 15.462], [0.617, 10.152, 23.333], [7.647, 7.117, 17.564], [8.181, 4.056, 16.264], [4.614, 2.063, 15.365], [2.364, -0.023, 21.514], [0.615, 1.093, 21.807], [2.365, 3.756, 22.91], [4.355, 0.922, 19.697], [5.869, 7.755, 21.318], [7.492, 8.174, 15.706], [2.866, 2.416, 13.124], [0.666, 6.06, 16.416], [7.925, 9.072, 19.076], [6.016, 0.489, 17.689], [7.68, 3.735, 13.335], [7.596, 0.059, 14.815], [4.416, 6.84, 15.667], [0.555, 6.813, 19.635], [6.096, 6.363, 14.006], [3.108, 0.45, 14.359], [9.745, 9.641, 15.472], [8.881, 6.839, 12.437], [8.712, 1.184, 18.434], [6.708, 5.552, 16.569], [10.04, 0.632, 17.16], [4.442, 4.336, 16.438], [0.603, 2.989, 13.627]]}, "run_times": ["melt and quench of 2 cells with the learned potential PET-MAD, 64 runs (162 atoms): 2,010 to 5,324 s each on 4 vCPUs (AMD EPYC, Intel Xeon).", "r²SCAN relaxation, 127 runs (162 atoms): 122 to 1,111 s each on 16 vCPUs (AMD EPYC, Intel Xeon).", "HSE06 single point, 4 runs (162 atoms): 418 to 564 s each on 16 vCPUs (AMD EPYC)."]}